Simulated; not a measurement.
{"formula": "Sr6ScAl(BO3)6", "space_group": "R-3", "property": "electronic permittivity and Born charges", "method": {"name": "HSE06 perturbation theory, with the ions held, on the structure from r²SCAN", "program": "dft", "known_error": "In our tests of HSE06 on 19 crystals without moments, the electronic permittivity was typically 2% from the measured one, and at worst 35% too low."}, "notes": ["The indices and the reflectance, at normal incidence, hold well below the gap and above the vibrations, and the polarisability is by Clausius and Mossotti's relation. A single permittivity is a mean over directions, and the single index and the reflectance follow from the mean electronic permittivity. The principal indices are listed lowest first, and the birefringence is their spread.", "Tensors have x along a and y in the plane of a and b, and a Born tensor is that of the atom at its site's listed position, with a row for each direction of the field. An element's sites are numbered in the structure's order.", "The structure's stability wasn't tested in HSE06.", "The remaining notes are on the crystal's structure and ground state.", "The gap in r²SCAN is typically 20 to 30% too narrow, by our tests."], "values": {"electronic_permittivity": 2.97, "refractive_index": 1.72, "principal_refractive_indices": [1.717, 1.717, 1.734], "birefringence": 0.018, "reflectance_below_the_gap": 0.07, "electronic_polarisability_Å3_per_formula_unit": 35.6, "electronic_permittivity_tensor": [[2.95, 0, 0], [0, 2.95, 0], [0, 0, 3.01]], "born_charges_e": [{"site": "Sr", "mean": 2.52, "tensor": [[2.63, 0.2, 0.08], [0.18, 2.58, 0.08], [0.1, 0, 2.36]]}, {"site": "Sc", "mean": 3.66, "tensor": [[3.38, -0.28, 0], [0.28, 3.38, 0], [0, 0, 4.22]]}, {"site": "Al", "mean": 3.18, "tensor": [[3.01, -0.06, 0], [0.06, 3.01, 0], [0, 0, 3.51]]}, {"site": "B", "mean": 2.06, "tensor": [[2.05, -0.81, -0.17], [-0.96, 1.55, -0.27], [-0.3, -0.33, 2.59]]}, {"site": "O1", "mean": -1.87, "tensor": [[-2.06, 0.43, -0.15], [0.57, -1.94, 0.22], [-0.12, 0.21, -1.61]]}, {"site": "O2", "mean": -1.96, "tensor": [[-2.08, 0.02, -0.47], [-0.06, -1.74, -0.04], [-0.5, 0.01, -2.08]]}, {"site": "O3", "mean": -1.89, "tensor": [[-1.58, 0.11, -0.11], [0.1, -1.54, 0.36], [-0.08, 0.38, -2.54]]}]}, "structure": {"cell": {"a": 12.04, "c": 9.002}, "sites": [["Sr", "18f", 0.0401, 0.4727, 0.305], ["Sc", "3a", 0, 0, 0], ["Al", "3b", 0, 0, 0.5], ["B", "18f", 0.056, 0.1864, 0.2388], ["O", "18f", 0.0108, 0.2643, 0.1914], ["O", "18f", 0.0279, 0.8754, 0.1428], ["O", "18f", 0.0439, 0.1501, 0.3862]], "relaxed_in": "r²SCAN", "starting_structure": "a calculated one from the Materials Cloud three-dimensional crystals database, as copied in the data set Massive Atomic Diversity"}, "ground_state": {"method": "r²SCAN", "program": "dft", "energy_above_hull_meV_per_atom": 0, "magnetic_order": "none"}, "run_times": {"this_property": ["HSE06 single point (32 atoms, 2×2×2 k-mesh): 15 s on 16 vCPUs (AMD EPYC).", "HSE06 DFPT permittivity and Born charges with their ground state (32 atoms, 2×2×2 k-mesh): 5.3 min on 16 vCPUs (AMD EPYC).", "Together these used 89 vCPU-minutes."]}}